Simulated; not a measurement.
{"formula": "BaPdNpO6", "space_group": "P-31c", "property": "magnetic ground state among collinear orders", "method": {"name": "r²SCAN", "program": "dft", "known_error": "On compounds of Ce, Yb and the actinides in our tests, it told rightly whether a magnet has a net moment or is an antiferromagnet in 29 of 41, and gave moments to 30 of 43 that have no magnetic order."}, "notes": ["The moments are spins alone, and a site's is that within a sphere whose radius is about 0.4 of its atom's shortest bond.", "The values with spin–orbit coupling rest on a further run, with no atom moved and the spins started along c. All the others leave it out. A small change in an actinide's spin doesn't show that the coupling matters little.", "A partly filled 5f shell has several states in r²SCAN, and a calculation can end in one that is up to 0.1 eV per atom above the lowest, with another gap and another ranking of the magnetic orders.", "The moments on neptunium are the spins alone, without the orbital moment, which opposes the spin and is usually as large or larger. The real moments on neptunium, and their order, may be quite different, or they may vanish.", "r²SCAN puts the filled 5f levels of neptunium too high and the empty ones too low, so the real gap may be much wider than r²SCAN's, as it was by 1.5 to 2 eV in our tests of three dioxides.", "With spin–orbit coupling a gap in r²SCAN is usually too narrow, so it needn't be nearer the real one than the gap without."], "caution": "Some of these results are doubtful; see the notes after them.", "values": {"magnetic_order": "ferromagnetic", "kind_of_order_is_decided_in_this_method": false, "net_moment_μB_per_formula_unit": 1.0, "magnetisation_T": 0.08, "site_moments_μB": {"Np": 1.04, "O": -0.05}, "with_spin_orbit": {"sizes_of_spin_moments_μB": {"Np": 0.95}, "net_spin_moment_μB_per_formula_unit": 0.94}, "without_it_on_the_same_k_points": {"sizes_of_spin_moments_μB": {"Np": 1.04}, "net_spin_moment_μB_per_formula_unit": 1.0}, "list_of_orders": [{"order": "spins opposed in 2/3 of the Np–Np pairs at 5.34 Å and 1/3 at 6.67 Å", "energy_meV_per_magnetic_atom": -0.1}, {"order": "spins opposed in 2/3 of the Np–Np pairs at 5.34 Å and half at 6.67 Å", "energy_meV_per_magnetic_atom": 0.0}, {"order": "spins opposed in none of the Np–Np pairs at 5.34 Å and all at 6.67 Å", "energy_meV_per_magnetic_atom": 0.0}, {"order": "spins opposed in none of the Np–Np pairs at 5.34 Å and half at 6.67 Å", "energy_meV_per_magnetic_atom": 0.0}, {"order": "parallel spins", "energy_meV_per_magnetic_atom": 0}]}, "structure": {"cell": {"a": 5.344, "c": 11.826}, "sites": [["Ba", "2b", 0, 0, 0], ["Pd", "2c", "1/3", "2/3", 0.25], ["Np", "2d", "2/3", "1/3", 0.25], ["O", "12i", 0.0079, 0.3708, 0.1543]], "relaxed_in": "r²SCAN", "starting_structure": "a calculated one from the Alexandria database"}, "ground_state": {"method": "r²SCAN", "program": "dft", "energy_above_hull_meV_per_atom": 64}, "notes_on_the_results": {"notes": ["By their coarse meshes of k-points, the list's energies can be several meV off.", "The lowest orders that were compared lie within 1 meV per magnetic atom of each other, so in this method the crystal would order only below about 10 K, if at all, unless other pairs of spins couple more strongly.", "The magnetic order is undecided, since the lowest states are too close to rank with confidence. One of them has opposed spins and no net moment, and the values are for another.", "This is the lowest state found from seven collinear starts. The list's distances and energies, per Np, are from rougher runs with fewer k-points, on the structure relaxed from parallel spins. The differences below zero are too small for those runs to tell, and the lowest had no final run. The list leaves out further states, from 0.0 up."]}}